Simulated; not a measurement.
{"formula": "Ti3NbAu2C2", "space_group": "P3m1", "property": "Mössbauer parameters", "of": {"nucleus": "197Au"}, "method": {"name": "r²SCAN", "program": "dft", "known_error": "Those of linear gold(I) were 11 to 38% too small, and those of square-planar gold(III) up to 1.9 mm/s off, most of all where the measured one is near zero."}, "notes": ["Spin–orbit coupling is left out, which can move the gradients at and beside Au. In our tests it moved some heavy elements' by next to nothing, and Bi's in Bi₂Se₃ by over half.", "The line was fitted to shifts from −1.47 to +2.45 mm/s, so one outside that range may be further off."], "structure": {"cell": {"a": 3.085, "c": 13.699}, "sites": [["Ti", "1a", 0, 0, 0], ["Ti", "1a", 0, 0, 0.3249], ["Ti", "1b", "1/3", "2/3", 0.4939], ["Nb", "1b", "1/3", "2/3", 0.8257], ["Au", "1a", 0, 0, 0.6554], ["Au", "1b", "1/3", "2/3", 0.1622], ["C", "1c", "2/3", "1/3", 0.4094], ["C", "1c", "2/3", "1/3", 0.9172]], "relaxed_in": "r²SCAN", "starting_structure": "a calculated one, made by putting other elements into a structure from the Materials Project or the Crystallography Open Database and relaxing it with the learned potential PET-OMat"}, "values": {"sites": {"Au1": {"isomer_shift_mm_per_s": null, "quadrupole_splitting_mm_per_s": -3.85, "Vzz_1e21_V_per_m2": -36.3, "asymmetry": 0, "Vzz_axis": "along c"}, "Au2": {"isomer_shift_mm_per_s": null, "quadrupole_splitting_mm_per_s": -3.67, "Vzz_1e21_V_per_m2": -34.6, "asymmetry": 0, "Vzz_axis": "along c"}}}, "ground_state": {"method": "r²SCAN", "program": "dft", "energy_above_hull_meV_per_atom": 39, "magnetic_order": "none"}, "notes_on_the_results": {"notes": ["The parameters are for atoms at rest. Velocities are for the γ ray of 77.3 keV. The splitting has the sign of eQVzz, for the ground level's tabulated quadrupole moment Q of +547 mb (Stone, IAEA, INDC(NDS)-0833, 2021). A site's number counts its element's sites in the structure's order.", "At Au1 the isomer shift comes out as +4.05 mm/s.", "At Au2 the isomer shift comes out as +4.37 mm/s.", "By Löwdin's projections in the DFT code, Au1's d orbitals hold 9.59 electrons, and dxy + dx²−y² − (dxz + dyz)/2 − dz² is +0.07, with z along the axis of Vzz; Au2's d orbitals hold 9.61 electrons, and dxy + dx²−y² − (dxz + dyz)/2 − dz² is +0.07, with z along the axis of Vzz. These counts move charge from anions to cations, so they compare only between sites with like neighbours, and to about 0.03 electron. A positive imbalance makes Vzz more positive, but uneven p orbitals, which aren't counted, often outweigh it.", "The isomer shift is against a source in Pt, from the density at the nucleus by a straight line that is fitted to the measured shifts of 12 sites. It misses those by nearly a fifth of their range, so the shift isn't given as a value."]}, "run_times": {"this_property": ["r²SCAN single point with electric field gradients (8 atoms, 4,056 k-points): 3.2 min on 4 vCPUs (Intel Xeon).", "r²SCAN single point with electric field gradients on a coarser k-mesh as a check (8 atoms, 1,764 k-points): 66 s on 4 vCPUs (Intel Xeon).", "r²SCAN single point (8 atoms, 972 k-points): 42 s on 4 vCPUs (Intel Xeon).", "Together these used 20 vCPU-minutes."]}}